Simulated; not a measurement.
{"formula": "Rb2NaTiBr6", "space_group": "C2/m", "property": "band gap", "method": {"name": "HSE06, without phonons or spin–orbit coupling", "program": "dft", "known_error": "In our tests on 44 magnetic insulators of 3d metals, HSE06 missed the measured gap, mostly an edge of absorption, by 0.7 eV on average, and was usually too wide."}, "notes": ["Excitations within a partly filled d shell can absorb light far below this gap.", "Coordinates of k are in the reciprocal axes of the conventional cell.", "The remaining notes are on the crystal's structure and ground state.", "The crystal's structure is within 0.1 Å of space group I4/m.", "r²SCAN+U+rVV10 can choose the wrong magnetic order, or give one to a crystal that really has none.", "A U can give moments to a compound with one d electron that really has none, as it does the metal SrVO₃, and VO₂, whose ions really pair.", "With a U, an order of the d orbitals can distort a crystal far more than it really does."], "caution": "The crystal's structure or ground state is in some doubt; see the notes after the results.", "structure": {"cell": {"a": 10.593, "b": 11.094, "c": 7.469, "beta": 134.8}, "sites": [["Rb", "4g", 0, 0.2505, 0], ["Na", "2c", 0, 0, 0.5], ["Ti", "2d", 0, 0.5, 0.5], ["Br", "4h", 0, 0.263, 0.5], ["Br", "4i", 0.2106, 0, 0.3953], ["Br", "4i", 0.3131, 0, 0.0235]], "relaxed_in": "r²SCAN+U+rVV10 (U = 1.4 eV on Ti)", "starting_structure": "a calculated one from the Alexandria database"}, "values": {"band_gap_eV": 2.53, "gap_type": "direct", "valence_top_at": "zone-boundary point k = (0, 1, 0)", "conduction_bottom_at": "zone-boundary point k = (0, 1, 0)", "least_direct_gap_eV": 2.53, "sizes_of_the_largest_moments_within_atomic_spheres_μB": {"Ti": 0.87}}, "ground_state": {"method": "r²SCAN+U+rVV10", "program": "dft", "energy_above_hull_meV_per_atom": 1, "band_gap_eV": 1.58, "magnetic_order": "ferromagnetic", "kind_of_order_is_decided_in_this_method": false}, "notes_on_the_results": {"notes": ["Both edges belong to the majority spin.", "The remaining notes are on the crystal's structure and ground state.", "The crystal's relaxation moved far from the starting structure.", "The crystal's relaxation began in space group Fm-3m with 10 atoms in the primitive cell, and didn't keep that symmetry.", "The magnetic order is undecided, since the lowest states are too close to rank with confidence. The spins lie 7.5 Å or more apart and hardly couple, so they would be paramagnetic at all but the lowest temperatures.", "The gap depends on the order: in r²SCAN+U+rVV10 and on the same k-points, another state, with opposed spins and no net moment, has a gap that is 0.19 eV wider."]}, "run_times": {"this_property": ["HSE06 single point with band energies (10 atoms, 3×3×3 k-mesh, bands at 7 k-points, spin-polarised): 50 s on 16 vCPUs (Intel Xeon)."]}}